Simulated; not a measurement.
{"formula": "Zn4P6ON12", "space_group": "I-43m", "property": "electric field gradients and quadrupole couplings", "method": {"name": "r²SCAN", "program": "dft", "known_error": "In our tests on 74 crystals, 83 quadrupole couplings of various elements lay typically 10% from the measured ones, and within 25% four times in five, though small ones can be far off."}, "notes": ["The gradients are for atoms at rest. Vzz is the tensor's principal value of largest size. A coupling is the size of eQVzz/h, for the isotope's tabulated quadrupole moment Q (Stone, IAEA, INDC(NDS)-0833, 2021).", "The remaining notes are on the crystal's structure and ground state.", "The gap in r²SCAN is typically 20 to 30% too narrow, by our tests."], "values": {"sites": {"Zn": {"Vzz_1e21_V_per_m2": -3.28, "asymmetry": 0.0, "isotope": "67Zn", "quadrupole_coupling_size_MHz": 9.67, "highest_NQR_line_MHz": 2.9}, "P": {"Vzz_1e21_V_per_m2": -0.92, "asymmetry": 0.0}, "O": {"Vzz_1e21_V_per_m2": 0.0}, "N": {"Vzz_1e21_V_per_m2": -5.89, "asymmetry": 0.7, "Vzz_axis": "along ⟨110⟩", "isotope": "14N", "quadrupole_coupling_size_MHz": 2.91, "highest_NQR_line_MHz": 2.69}}}, "structure": {"cell": {"a": 8.023}, "sites": [["Zn", "8c", 0.1483, 0.1483, 0.1483], ["P", "12d", 0.25, 0.5, 0], ["O", "2a", 0, 0, 0], ["N", "24g", 0.1374, 0.1374, 0.4015]], "relaxed_in": "r²SCAN", "starting_structure": "a calculated one from the Materials Project"}, "ground_state": {"method": "r²SCAN", "program": "dft", "energy_above_hull_meV_per_atom": 0, "magnetic_order": "none"}, "notes_on_the_results": {"notes": ["By Löwdin's projections, N's p orbital along the axis of Vzz holds 1.72 electrons, and the two across it 1.45 each on average. These counts move charge from anions to cations, so they compare only between sites with like neighbours, and to about 0.03 electron. They can explain a change of tens of percent in a gradient, but no smaller one."]}, "run_times": {"this_property": ["r²SCAN single point with electric field gradients (23 atoms, 6×6×6 k-mesh): 7 s on 4 vCPUs (AMD EPYC).", "r²SCAN single point (23 atoms, 6×6×6 k-mesh): 11 s on 4 vCPUs (AMD EPYC).", "Together these used 72 vCPU-seconds."]}}